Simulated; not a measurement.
{"formula": "Cu3GaV4O14", "space_group": "P1", "property": "magnetic ground state among collinear orders", "method": {"name": "r²SCAN+U (U = 3 eV on Cu and 1 eV on V)", "program": "dft", "known_error": "It can choose the wrong order, or give one to a crystal that really has none, and on three antiferromagnets of divalent Cu in our tests, r²SCAN with a U made the strongest coupling 1.3 to 1.9 times the measured one. Its competing phases and elements may have used one too. Put on one zero, their energies agreed within 0.13 meV per atom in nine of ten, but about one magnetic run in fifty ended in another state."}, "notes": ["The moments are spins alone, and a site's is that within a sphere whose radius is about 0.4 of its atom's shortest bond.", "A label such as Cu1 counts that element's sites, in the structure's order.", "In our tests on ten oxides and oxychlorides of divalent Cu, the gap in r²SCAN with a U missed measured ones by 0.4 eV on average, and was from 1.0 too narrow to 0.4 too wide."], "caution": "Some of these results are doubtful; see the notes after them.", "structure": {"cell": {"a": 5.465, "b": 5.602, "c": 10.056, "alpha": 104.86, "beta": 102.89, "gamma": 94.57}, "sites": [["Cu", "1a", 0, 0, 0], ["Cu", "1a", 0.1712, 0.8856, 0.5114], ["Cu", "1a", 0.644, 0.6426, 0.5428], ["Ga", "1a", 0.8045, 0.4989, 0.0418], ["V", "1a", 0.3949, 0.7746, 0.2267], ["V", "1a", 0.3991, 0.7343, 0.8141], ["V", "1a", 0.8585, 0.2508, 0.3097], ["V", "1a", 0.8992, 0.2538, 0.728], ["O", "1a", 0.0532, 0.087, 0.388], ["O", "1a", 0.095, 0.7462, 0.1186], ["O", "1a", 0.2785, 0.9586, 0.9056], ["O", "1a", 0.1888, 0.4516, 0.7735], ["O", "1a", 0.3862, 0.7317, 0.3874], ["O", "1a", 0.4233, 0.7941, 0.6548], ["O", "1a", 0.546, 0.0778, 0.255], ["O", "1a", 0.556, 0.5651, 0.1427], ["O", "1a", 0.6858, 0.7049, 0.9183], ["O", "1a", 0.6772, 0.3694, 0.6318], ["O", "1a", 0.8644, 0.5332, 0.4237], ["O", "1a", 0.8234, 0.2352, 0.8862], ["O", "1a", 0.9332, 0.9668, 0.6293], ["O", "1a", 0.9441, 0.2862, 0.159]], "relaxed_in": "r²SCAN+U (U = 3 eV on Cu and 1 eV on V)", "starting_structure": "a guess, made by putting other elements into another crystal's structure, and relaxing or resizing it with learned potentials"}, "values": {"magnetic_order": "ferromagnetic", "kind_of_order_is_decided_in_this_method": false, "net_moment_μB_per_formula_unit": 2.0, "magnetisation_T": 0.081, "site_moments_μB": {"Cu1": 0.17, "Cu2": 0.67, "Cu3": 0.7, "V1": -0.03, "O1": 0.03, "O5": 0.07, "O6": 0.1, "O10": 0.04, "O11": 0.04, "O13": 0.06}, "list_of_orders": [{"order": "parallel spins", "energy_meV_per_magnetic_atom": 0}, {"order": "spins opposed in all of the Cu2–Cu3 pairs at 3.01 Å, none at 3.20 Å and all at 4.69 Å", "energy_meV_per_magnetic_atom": 0.8}, {"order": "spins opposed in all of the Cu2–Cu3 pairs at 3.01 Å, all at 3.20 Å and none at 4.69 Å", "energy_meV_per_magnetic_atom": 2.0}, {"order": "spins opposed in all of the Cu2–Cu3 pairs at 3.01 Å, all at 3.20 Å and all at 4.69 Å", "energy_meV_per_magnetic_atom": 2.5}]}, "ground_state": {"method": "r²SCAN+U", "program": "dft", "energy_above_hull_meV_per_atom": 8}, "notes_on_the_results": {"notes": ["By their coarse meshes of k-points, the list's energies can be several meV off.", "The crystal's relaxation moved far from the starting structure.", "The magnetic order is undecided, since the lowest states are too close to rank with confidence. One of them has opposed spins and no net moment, and the values are for another.", "This is the lowest state found from 18 collinear starts. The list's distances and energies, per magnetic atom, are from rougher runs with fewer k-points, on the structure relaxed from parallel spins. With the two compared states relaxed and with the full k-points, the best other state lies 0.8 meV per magnetic atom higher. The gap depends on the order: in r²SCAN+U and on the same k-points, another state, with opposed spins and no net moment, has a gap that is 0.19 eV wider. The list leaves out further states, from +3.0 up. The atoms that count as magnetic here are 2/3 of the Cu.", "The electrons with a U may settle in several states, and this is the lowest that a search found in this cell."]}}